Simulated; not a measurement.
{"material": "amorphous SiO₂/largely crystalline HfO₂ with an oxide layer of 50% Gd and 50% Ta", "family": "dipole layers between amorphous silica and largely crystalline hafnia", "design": {"dopant": "Gd", "codopant": "Ta", "share": 50}, "added_cations_1e14_per_cm2": {"Gd": 3.63, "Ta": 3.63}, "method": "Learned potentials made this structure. NEP89 quenched the two films, and PET-MAD relaxed them, and then, with every mass set to 25 u, melted the middle of the stack at 5000 K, held it at 3200 K for 4.5 ps, cooled it to 1400 K in 9 ps and then to 100 K, and relaxed it. r²SCAN in VASP at 420 eV (PAW, Γ point, dipole correction) then relaxed it for up to 12 steps, towards 0.12 eV/Å. Atoms tagged 0 stayed where the potentials put them, and those tagged 2 moved as one body. A threshold shift is the vacuum step of a blank, which is the same stack with a layer of HfO₂, less this stack's. The learned potential is poor for open 4f shells, so it melted Y in place of Gd, and only the DFT relaxation tells the two apart. There Gd is trivalent, with its 4f electrons held in the core, so their levels are left out of the gap. Our DFT code has no PAW file of Eu, Gd or Yb with 4f in the core, so VASP calculated these cells. The undoped ones are our DFT code's.", "check_against_measurements": "This method missed its check: for six elements, differences between mean shifts were 0.32 V off, where 0.25 was allowed and predicting no change gives 0.44. That supports a large change's direction, and not its size. The other quantities are unchecked. Measured with Gd alone, in other stacks: about −0.35 V from a cap of unknown dose, though +0.11 V without the gate's silicon overlayer (Caraveo-Frescas et al., Applied Physics Letters, 2012).", "limits": "There is no silicon channel, gate metal or fixed charge, and the layer was put at the interface by hand. The potentials have no explicit long-range electrostatics. PET-MAD's energies favour large dipoles more than r²SCAN's do, so it probably exaggerates differences between layers. The slab's free faces can set its gap. The melt's height is fixed by an assumed volume for each oxide, which the added thickness mostly repeats.", "note": "This is one small glass. Its step scatters from glass to glass by 0.6 to 1.2 V, depending on the layer, so only the mean of many is a prediction. A state's shares are of its weight inside VASP's PAW spheres, and another division would give other shares.", "zero_of_the_shifts": "The blank only adds HfO₂ to HfO₂, which should shift nothing, yet its vacuum step lies 0.26 ± 0.05 V from that of the stack with no layer, for an unknown cause. So the zero of these shifts is unsure by about that much, and those from the blank were mostly more negative than the measured ones. This layer's mean shift is negative from the blank and positive from the stack with no layer, so the calculation doesn't show which way it moves a threshold.", "threshold_shift_of_all_cells_V": {"mean": -0.164, "standard_error": 0.07, "cells": 128, "mean_from_the_stack_with_no_layer": 0.1}, "r2SCAN": {"vacuum_step_hafnia_less_silica_eV": -2.675, "slab_gap_eV": 2.958, "highest_filled_state_shares": {"Si": 0.01, "O": 0.99, "Hf": 0.0, "Ta": 0.0, "Gd": 0.0}, "lowest_empty_state_shares": {"Si": 0.0, "O": 0.16, "Hf": 0.13, "Ta": 0.69, "Gd": 0.03}, "threshold_shift_V": 0.891, "largest_force_left_eV_per_angstrom": 0.105, "dopants": {"Gd": {"effective_coordination_number": 5.23, "oxygen_bond_angstrom": 2.253, "share_of_its_oxygens_on_Si": 0.15, "share_of_its_oxygens_on_Hf": 0.6}, "Ta": {"effective_coordination_number": 4.81, "oxygen_bond_angstrom": 1.938, "share_of_its_oxygens_on_Si": 0.05, "share_of_its_oxygens_on_Hf": 0.68}}, "Si_O_Si_bridges": 45, "oxygens_on_one_Si": 6, "O_O_bonds": 0}, "structure_from_the_learned_potentials": {"cell_angstrom": [10.5, 10.5, 30.0], "elements": "Si Si Si O O Si O Si O O O O O Si O Si O Si O O O Si O O Si O O O O O Si Si Si O Si Si O Si O O O O Si O Si O O O O O Si Si O O O Si Si O O O Si O O Si O O O O O O O O O O Hf O Hf Hf Hf O O Hf O O O O O O Hf Hf O Hf Hf O O Hf Hf O O Hf Hf Hf O O O Hf O Hf O Hf Hf O O O O O Hf O O Hf O O O O O O O O O O Hf O O O O O Hf O O Hf O O O Hf O O Ta O O O O Gd Ta Ta O O O O O O Ta Gd O O Gd O O Gd", "tags": "011111111000010101011101111100100011001111100111110000000001000010010111211122221121122112212122121221212111221211121122111121211211222121222221111111111111111111111111", "positions_angstrom": [[6.223, 4.49, 6.71], [6.172, 4.539, 9.781], [8.231, 2.536, 10.786], [3.868, 1.635, 13.044], [8.872, 7.606, 13.229], [1.247, 5.63, 11.209], [0.827, 4.719, 9.933], [10.241, 6.875, 13.674], [0.237, 5.871, 12.478], [4.187, 0.811, 6.06], [7.568, 8.087, 6.161], [6.368, 3.982, 8.238], [7.666, 4.291, 5.962], [2.106, 8.433, 14.565], [9.73, 7.758, 7.643], [4.887, 0.712, 12.238], [4.166, 2.169, 8.254], [7.987, 0.917, 13.034], [9.373, 4.705, 7.897], [8.686, 2.211, 12.301], [4.757, 9.615, 12.559], [3.788, 8.406, 12.161], [4.89, 8.663, 6.515], [2.52, 4.597, 14.93], [9.02, 8.605, 11.941], [6.756, 6.008, 10.152], [8.452, 7.637, 10.763], [6.515, 9.157, 10.555], [3.679, 10.112, 8.353], [10.27, 10.38, 7.37], [7.227, 10.283, 9.572], [9.988, 9.17, 8.384], [6.169, 7.696, 6.97], [6.127, 0.39, 8.535], [6.982, 7.608, 10.081], [4.212, 5.436, 11.651], [9.416, 6.224, 5.613], [9.2, 7.764, 6.108], [9.419, 3.131, 9.922], [2.624, 5.092, 11.827], [3.191, 7.805, 13.562], [0.019, 8.981, 11.431], [1.298, 8.59, 10.531], [8.571, 9.499, 9.061], [10.389, 3.931, 8.909], [4.44, 7.085, 11.458], [7.815, 1.097, 10.229], [6.94, 3.496, 10.732], [1.5, 7.012, 10.451], [8.362, 9.993, 12.344], [9.216, 4.729, 6.266], [3.746, 9.859, 6.733], [6.428, 7.874, 8.594], [5.076, 3.48, 6.105], [2.205, 9.547, 6.193], [0.645, 10.102, 6.037], [0.906, 2.618, 6.368], [0.977, 9.071, 9.004], [0.717, 1.18, 5.565], [4.627, 4.687, 10.248], [3.995, 2.358, 6.634], [5.842, 6.102, 6.672], [2.51, 2.918, 6.242], [4.596, 0.791, 9.016], [4.622, 0.93, 10.618], [0.59, 2.769, 7.987], [10.373, 3.712, 5.691], [2.655, 9.132, 11.22], [10.183, 8.895, 5.342], [4.49, 8.124, 16.569], [6.379, 1.118, 12.784], [4.967, 4.85, 12.921], [9.753, 4.644, 22.836], [0.266, 3.0, 15.825], [9.708, 7.328, 20.518], [4.536, 8.522, 20.672], [1.004, 0.508, 23.129], [6.253, 8.417, 24.226], [2.749, 3.17, 24.228], [6.253, 9.891, 22.837], [2.394, 3.555, 18.636], [9.633, 1.986, 20.517], [6.252, 1.918, 22.643], [2.851, 8.663, 18.606], [4.302, 5.636, 17.091], [4.501, 1.874, 24.601], [1.003, 1.879, 24.601], [4.488, 0.679, 20.935], [8.023, 4.222, 18.546], [9.752, 3.172, 24.228], [2.754, 9.894, 22.843], [8.075, 9.48, 18.514], [6.25, 3.169, 24.228], [0.941, 0.762, 20.865], [1.003, 7.127, 24.602], [9.756, 8.421, 24.23], [2.727, 2.092, 20.491], [2.753, 1.921, 22.643], [1.868, 7.559, 15.971], [4.502, 0.507, 23.128], [4.5, 5.755, 23.122], [6.294, 2.037, 20.56], [6.256, 7.167, 22.639], [6.153, 8.472, 18.7], [7.998, 1.874, 24.599], [0.9, 9.982, 19.16], [1.066, 3.32, 20.78], [2.816, 7.478, 20.6], [8.004, 7.124, 24.595], [1.002, 5.76, 23.125], [6.355, 7.222, 20.508], [0.999, 4.321, 24.655], [4.745, 0.378, 17.306], [5.753, 2.458, 15.678], [1.057, 8.526, 20.661], [4.501, 4.315, 24.649], [9.694, 6.688, 16.997], [7.585, 0.193, 16.923], [9.759, 1.923, 22.645], [2.753, 8.419, 24.228], [2.767, 0.654, 18.982], [0.95, 5.946, 20.929], [8.116, 5.492, 16.932], [8.032, 6.132, 21.076], [8.001, 4.316, 24.651], [0.984, 5.358, 17.392], [9.755, 9.893, 22.841], [8.013, 0.893, 21.116], [6.028, 3.085, 18.575], [6.252, 4.641, 22.836], [2.819, 0.455, 16.632], [8.083, 2.671, 17.269], [4.504, 7.122, 24.595], [2.751, 7.17, 22.641], [9.763, 7.173, 22.642], [7.93, 3.283, 20.398], [8.001, 5.756, 23.124], [2.98, 2.321, 16.164], [2.75, 4.643, 22.84], [8.002, 0.505, 23.128], [4.505, 9.564, 24.653], [8.001, 9.565, 24.654], [1.005, 9.569, 24.658], [4.632, 9.984, 19.254], [9.991, 3.399, 18.902], [9.668, 5.847, 19.04], [1.764, 3.835, 16.358], [4.427, 3.138, 20.649], [8.216, 8.104, 16.973], [0.914, 0.134, 17.178], [6.434, 0.546, 19.169], [6.352, 6.956, 17.011], [3.142, 7.145, 17.272], [6.355, 1.654, 17.17], [6.45, 5.799, 18.969], [0.689, 8.2, 13.873], [9.561, 0.478, 19.037], [2.66, 6.161, 19.075], [4.543, 6.03, 20.959], [8.072, 8.544, 20.373], [0.905, 4.686, 19.391], [4.47, 4.686, 19.138], [8.546, 0.918, 14.52], [10.046, 6.218, 15.121], [9.533, 1.272, 16.289], [2.518, 9.921, 15.001], [10.074, 8.398, 18.596], [4.286, 3.318, 14.206]]}, "structure_after_r2SCAN": {"cell_angstrom": [10.5, 10.5, 30.0], "elements": "Si Si Si O O Si O Si O O O O O Si O Si O Si O O O Si O O Si O O O O O Si Si Si O Si Si O Si O O O O Si O Si O O O O O Si Si O O O Si Si O O O Si O O Si O O O O O O O O O O Hf O Hf Hf Hf O O Hf O O O O O O Hf Hf O Hf Hf O O Hf Hf O O Hf Hf Hf O O O Hf O Hf O Hf Hf O O O O O Hf O O Hf O O O O O O O O O O Hf O O O O O Hf O O Hf O O O Hf O O Ta O O O O Gd Ta Ta O O O O O O Ta Gd O O Gd O O Gd", "tags": "011111111000010101011101111100100011001111100111110000000001000010010111211122221121122112212122121221212111221211121122111121211211222121222221111111111111111111111111", "positions_angstrom": [[6.223, 4.49, 6.71], [6.208, 4.526, 9.782], [8.254, 2.51, 10.809], [3.752, 1.462, 13.021], [8.948, 7.573, 13.222], [1.214, 5.569, 11.216], [0.876, 4.676, 9.914], [10.223, 6.699, 13.673], [0.186, 5.664, 12.498], [4.187, 0.811, 6.06], [7.568, 8.087, 6.161], [6.368, 3.982, 8.238], [7.666, 4.291, 5.962], [2.199, 8.07, 14.612], [9.73, 7.758, 7.643], [4.84, 0.604, 12.219], [4.166, 2.169, 8.254], [7.906, 0.876, 13.062], [9.373, 4.705, 7.897], [8.646, 2.154, 12.348], [4.782, 9.513, 12.563], [3.832, 8.285, 12.163], [4.89, 8.663, 6.515], [2.474, 4.118, 14.878], [9.041, 8.608, 11.959], [6.785, 6.0, 10.145], [8.475, 7.645, 10.777], [6.52, 9.141, 10.554], [3.679, 10.112, 8.353], [10.27, 10.38, 7.37], [7.225, 10.274, 9.568], [9.988, 9.17, 8.384], [6.169, 7.696, 6.97], [6.127, 0.39, 8.535], [7.01, 7.602, 10.067], [4.231, 5.353, 11.682], [9.416, 6.224, 5.613], [9.2, 7.764, 6.108], [9.453, 3.122, 9.966], [2.627, 5.118, 11.815], [3.326, 7.612, 13.576], [0.023, 9.079, 11.475], [1.264, 8.587, 10.55], [8.571, 9.499, 9.061], [10.389, 3.931, 8.909], [4.511, 6.99, 11.454], [7.809, 1.078, 10.258], [6.985, 3.496, 10.745], [1.296, 6.999, 10.519], [8.295, 9.945, 12.402], [9.216, 4.729, 6.266], [3.746, 9.859, 6.733], [6.428, 7.874, 8.594], [5.076, 3.48, 6.105], [2.205, 9.547, 6.193], [0.645, 10.102, 6.037], [0.906, 2.618, 6.368], [0.977, 9.071, 9.004], [0.717, 1.18, 5.565], [4.67, 4.618, 10.288], [3.995, 2.358, 6.634], [5.842, 6.102, 6.672], [2.51, 2.918, 6.242], [4.596, 0.791, 9.016], [4.612, 0.878, 10.62], [0.59, 2.769, 7.987], [10.373, 3.712, 5.691], [2.668, 8.993, 11.252], [10.183, 8.895, 5.342], [4.444, 7.546, 16.793], [6.294, 1.12, 12.805], [4.932, 4.731, 12.984], [9.727, 3.993, 22.888], [0.279, 2.512, 15.892], [9.684, 6.7, 20.579], [4.5, 7.878, 20.723], [0.978, -0.142, 23.181], [6.227, 7.767, 24.278], [2.723, 2.52, 24.28], [6.227, 9.24, 22.889], [2.348, 2.956, 18.711], [9.598, 1.343, 20.581], [6.226, 1.268, 22.696], [2.748, 8.043, 18.734], [4.149, 4.993, 17.101], [4.475, 1.223, 24.653], [0.976, 1.228, 24.654], [4.482, 0.018, 21.001], [8.023, 3.63, 18.648], [9.726, 2.522, 24.281], [2.728, 9.243, 22.895], [8.03, 8.883, 18.582], [6.223, 2.519, 24.28], [0.928, 0.126, 20.928], [0.976, 6.476, 24.654], [9.73, 7.771, 24.282], [2.693, 1.452, 20.574], [2.727, 1.271, 22.695], [1.949, 7.058, 15.913], [4.476, -0.144, 23.18], [4.474, 5.105, 23.174], [6.271, 1.381, 20.619], [6.23, 6.517, 22.691], [6.137, 7.852, 18.797], [7.972, 1.224, 24.652], [0.869, 9.351, 19.215], [1.054, 2.693, 20.87], [2.767, 6.862, 20.671], [7.977, 6.474, 24.647], [0.976, 5.11, 23.178], [6.332, 6.588, 20.564], [0.972, 3.67, 24.707], [4.73, -0.175, 17.403], [5.752, 1.97, 15.786], [0.997, 7.885, 20.746], [4.475, 3.665, 24.702], [9.648, 6.126, 17.045], [7.598, -0.407, 16.982], [9.732, 1.273, 22.697], [2.727, 7.769, 24.28], [2.766, 0.044, 19.061], [0.923, 5.306, 21.017], [8.15, 4.853, 17.003], [7.998, 5.486, 21.131], [7.975, 3.666, 24.703], [0.998, 4.896, 17.419], [9.729, 9.243, 22.894], [7.988, 0.251, 21.186], [6.012, 2.438, 18.682], [6.226, 3.99, 22.888], [2.81, 0.052, 16.795], [8.081, 2.078, 17.401], [4.478, 6.472, 24.647], [2.725, 6.52, 22.694], [9.737, 6.522, 22.694], [7.907, 2.623, 20.464], [7.975, 5.105, 23.176], [3.027, 1.894, 16.281], [2.723, 3.993, 22.892], [7.976, -0.145, 23.181], [4.478, 8.913, 24.705], [7.975, 8.915, 24.706], [0.979, 8.919, 24.71], [4.625, 9.337, 19.314], [9.968, 2.776, 18.992], [9.655, 5.223, 19.116], [1.789, 3.376, 16.356], [4.39, 2.47, 20.728], [8.15, 7.488, 17.084], [0.913, -0.398, 17.294], [6.428, -0.115, 19.247], [6.291, 6.325, 17.038], [3.033, 6.545, 17.347], [6.35, 1.071, 17.224], [6.43, 5.181, 19.013], [0.796, 7.92, 13.874], [9.53, -0.16, 19.137], [2.621, 5.546, 19.173], [4.53, 5.396, 21.031], [8.058, 7.886, 20.42], [0.879, 4.058, 19.47], [4.434, 4.041, 19.203], [8.373, 0.835, 14.587], [9.946, 6.037, 15.124], [9.534, 0.757, 16.316], [2.576, 9.524, 15.178], [10.062, 7.778, 18.64], [4.394, 3.039, 14.218]]}, "run_times": ["melt and quench of 2 cells with the learned potential PET-MAD, 64 runs (168 atoms): 2,312 to 5,656 s each on 4 vCPUs (AMD EPYC, Intel Xeon).", "r²SCAN relaxation in VASP, 128 runs (168 atoms): 1,260 to 5,704 s each on 16 vCPUs (AMD EPYC, Intel Xeon).", "HSE06 single point in VASP, 4 runs (168 atoms): 2,047 to 4,325 s each on 16 vCPUs (AMD EPYC)."]}